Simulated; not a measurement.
{"subject": "Diffusion of one V adatom on monolayer MoSe₂", "series": ["Adatoms on monolayer MoSe₂, in which the adatom changes", "V adatoms on free-standing monolayers, in which the monolayer changes"], "substrate": "The cell has Mo₁₆Se₃₂ and one adatom, in 13.22 × 13.22 Å at 60°, and is 18.8 Å high. The sheet is free-standing, with no atom held, and its unstrained r²SCAN+rVV10 lattice constant is 3.304 Å. The clean slab was relaxed in each semilocal method, also from one random shake, which found nothing lower by over 0.02 eV.", "method": {"r²SCAN+rVV10": "Plane-wave PAW in the DFT code, with a cutoff of 450 eV (the middle of a smooth one), 2 × 2 k-points centred on Γ, Gaussian smearing of 0.01 eV extrapolated to zero, and a dipole correction. Spin is collinear, with a free moment. Each site and saddle is converged to 0.03 eV/Å on DFT's own forces, and each saddle's DFT curvature along its path is negative or nearly zero, unless a doubt says otherwise. Forces had an SCF tolerance of 1e-6 eV an atom, which is looser than the default. Each energy had the default, and the program's search for lower electronic states.", "rev-vdW-DF2": "Converged in the same way at its own lattice constant (-0.0%), with a cutoff of 420 eV. Its points began at r²SCAN+rVV10's, and it had no search of its own for other sites or paths.", "PBEsol": "Converged in the same way at its own lattice constant (-1.1%), with a cutoff of 420 eV. Its points began at r²SCAN+rVV10's, and it had no search of its own for other sites or paths.", "HSE06+D3(BJ)": "Single points on r²SCAN+rVV10's structures, at 420 eV, with the search for lower electronic states. D3 has its published weights, under which its coefficients can jump along a path, so the barriers are HSE06's without it. Only each route's highest saddle was repeated.", "search": "The learned potential PET-OMat-S v1.0.0, corrected to this case's 25 r²SCAN+rVV10 points, proposed the structures. From 7 unlike places it found 2 sites and traced 2 paths between sites. Exchange with the surface's atoms isn't covered. Every energy here is DFT's, but which sites a saddle joins, and the stability of each point in other directions, rest on that corrected potential.", "left_out": "The energies have no zero-point or thermal part, and no spin–orbit coupling. The cell is neutral, and the surface has no defects but those named."}, "known_errors": ["Against 87 measured barriers on flat faces, mostly of metals, r²SCAN+rVV10's median error is 26% (0.08 eV), more often too high than too low, which misses our mark of 20%. Between cases that share an adatom or a substrate and differ by over 0.1 eV, it has the right order in 169 of 186 pairs, with a mean error of 47% of the mean difference. The measurements have errors too, and those of different laboratories sometimes differ severalfold. Only 9 of them aren't on metals (Ge(001), Si(001), TiO2(110), graphene), and there the median error is 31% (0.09 eV), or 26% in PBEsol.", "Against 26 measured adsorption energies of metal atoms, nearly all on metals, r²SCAN+rVV10's median error is 26% (0.53 eV; always guessing the measured median gives 15%), and it binds too strongly in 21. That misses our mark of 10%.", "A harder search from other starts, begun on another potential, was made for 10 random cases of this sort. It changed 1 of 8 barriers by over 0.03 eV (+0.03 eV), and 1 more had a value in only one of the searches. Rearranged structures are only met by chance, and it met one over 0.1 eV below the usual search's lowest in none of those cases. In one its lowest site was 0.4 eV (15%) higher.", "In 5 random cases on sheets, a wider cell changed barriers by a mean of 0.01 eV (2% of their mean size) and at most 0.02 eV, and adsorption energies by a mean of 0.03 eV (1% of their mean size) and at most 0.08 eV. In 1 case the larger cell gave no barrier."], "meanings": "An adsorption energy is from the clean slab and the free atom, and is negative where the atom binds. A barrier for hopping is the highest saddle on the lowest route that was found from the adatom's lowest site to a copy of it, less that site's energy. A structure counts as rearranged, and not as a site, if an atom of the slab has left its place, or if the adatom lies over 2 Å below where it would touch the slab from above (by covalent radii).", "energies_eV": {"barrier for hopping, in the easiest direction": {"r²SCAN+rVV10": 0.554, "HSE06": 0.382}, "adsorption energy": {"r²SCAN+rVV10": -1.959, "HSE06+D3(BJ)": -1.755}}, "agreement_between_methods": ["The barrier for hopping spans 0.337 eV among these 4 methods, or 60% of their mean size.", "The adsorption energy spans 0.664 eV among these 4 methods, or 32% of their mean size.", "They agree on the sign of each energy that more than one of them gives."], "rates_per_second": {"about": "At 25, 100, 250 and 400 °C, for crossing one copy of that saddle from the site that its barrier counts from, by transition-state theory with no tunnelling or recrossing. Every method takes r²SCAN+rVV10's prefactors, which treat the adatom alone, on a held slab, as a quantum harmonic oscillator. The prefactors haven't been checked against measurements, and an error of 0.1 eV in a barrier changes a rate 49-fold at 25 °C and 5.6-fold at 400 °C.", "hopping, in the easiest direction": {"prefactor": "9.5e12, 9.3e12, 9.2e12, 9.1e12 (from vibrations of 5.7, 5.7 and 6.2 THz at the site, and 4.5 and 5.0 THz across the saddle)", "r²SCAN+rVV10": "4.1e3, 3.1e5, 4.2e7, 6.5e8", "rev-vdW-DF2": "4.7e2, 5.4e4, 1.2e7, 2.5e8", "PBEsol": "6.7e0, 1.8e3, 1.1e6, 3.8e7", "HSE06": "3.3e6, 6.5e7, 1.9e9, 1.3e10", "fastest_over_slowest": "5.0e5, 3.6e4, 1.8e3, 3.3e2"}}, "routes_in_r²SCAN+rVV10": {"barrier for hopping, in the easiest direction": "Routes of this height span the whole plane. On the corrected potential one of them has 2 moves, of 1.9 and 1.9 Å, and advances by (3.3, 0.0) Å."}, "sites_and_saddles_in_r²SCAN+rVV10": {"lowest site": {"place": "the site above Mo", "nearest_neighbours_A": "3 Se at 2.41, 1 Mo at 2.95", "height_over_the_clean_slab's_outermost_atom_A": 1.38, "most_displaced_atom_of_the_slab": "Se, by 0.15 Å", "adatom's_Bader_charge_e": 0.92, "adatom's_Hirshfeld_moment_muB": 3.25, "cell's_moment_muB": 5.0, "highest_filled_and_lowest_empty_level_at_the_sampled_k_points_from_the_vacuum_eV": {"r²SCAN+rVV10": [-4.08, -3.35], "HSE06+D3(BJ)": [-4.02, -3.13]}, "atoms_around_the_adatom_A": "V 0.00 0.00 0.00; Se 1.76 1.02 -1.30; Se 0.00 -2.03 -1.30; Se -1.76 1.02 -1.30; Mo 0.00 0.00 -2.95; Se 0.00 3.83 -1.37; Se -3.32 -1.92 -1.38; Se 3.32 -1.92 -1.38"}, "saddle of the hop": {"energy_over_the_lowest_site_eV": 0.554, "place": "0.7 Å from a hexagon's centre", "nearest_neighbours_A": "2 Se at 2.47", "height_over_the_clean_slab's_outermost_atom_A": 1.75, "most_displaced_atom_of_the_slab": "Se, by 0.10 Å", "adatom's_Bader_charge_e": 0.69, "adatom's_Hirshfeld_moment_muB": 3.74, "cell's_moment_muB": 5.0, "highest_filled_and_lowest_empty_level_at_the_sampled_k_points_from_the_vacuum_eV": {"r²SCAN+rVV10": [-4.03, -3.68], "HSE06+D3(BJ)": [-4.0, -3.42]}, "adatom's_rough_share_of_the_motion_along_the_path": 0.94, "atoms_around_the_adatom_A": "V 0.00 0.00 0.00; Se -1.04 -1.41 -1.74; Se 0.71 1.61 -1.73; Se 2.27 -1.31 -1.69; Se -2.64 1.53 -1.71; Mo -0.99 0.57 -3.38; Mo 0.65 -2.29 -3.39; Mo 2.31 0.58 -3.39"}, "other site 1": {"energy_over_the_lowest_site_eV": 0.472, "place": "a hexagon's centre", "nearest_neighbours_A": "1 Se at 2.55, 2 Se at 2.59", "height_over_the_clean_slab's_outermost_atom_A": 1.75, "most_displaced_atom_of_the_slab": "Se, by 0.08 Å", "adatom's_Bader_charge_e": 0.74, "adatom's_Hirshfeld_moment_muB": 3.66, "cell's_moment_muB": 5.0, "highest_filled_and_lowest_empty_level_at_the_sampled_k_points_from_the_vacuum_eV": {"r²SCAN+rVV10": [-4.0, -3.64]}, "atoms_around_the_adatom_A": "V 0.00 0.00 0.00; Se 1.61 -0.93 -1.75; Se -0.05 1.97 -1.68; Se -1.73 -0.95 -1.68; Mo 1.60 1.00 -3.38; Mo -0.07 -1.89 -3.38; Mo -1.70 0.98 -3.37; Se 3.26 1.95 -1.74; Se -0.06 -3.80 -1.74"}}, "clean_surface": {"band_edges_on_a_Γ_centred_3x3_mesh_from_the_vacuum_eV": {"r²SCAN+rVV10": [-5.58, -4.01], "HSE06+D3(BJ)": [-5.72, -3.81]}, "the_same_at_the_k_points_of_the_adatom's_runs,_which_can_miss_the_edges": {"r²SCAN+rVV10": [-5.69, -3.86], "HSE06+D3(BJ)": [-5.86, -3.64]}}, "free_atom": {"moment_muB": {"r²SCAN+rVV10": 5.0, "rev-vdW-DF2": 5.0, "PBEsol": 5.0, "HSE06+D3(BJ)": 5.0}, "has_fractional_occupations_in": ["rev-vdW-DF2", "PBEsol"], "note": "Each is that method's lowest state, while the real atom has 3 unpaired electrons (by ASE's table)."}, "run_times": ["r²SCAN+rVV10 scan of a sheet's lattice constant in the DFT code (3 atoms): 17 s on 8 vCPUs (AMD EPYC).", "r²SCAN+rVV10 relaxation of a clean slab (48 atoms): 177 s on 16 vCPUs (AMD EPYC).", "search for sites and paths on the learned potential PET-OMat-S v1.0.0 (49 atoms): 64 s on 8 vCPUs (AMD EPYC).", "r²SCAN+rVV10 single points that steer the search in the DFT code, 4 runs (49 atoms): 17 to 19 s each on one H100.", "search for sites and paths on the learned potential PET-OMat-S v1.0.0, corrected to the DFT points so far, 4 runs (49 atoms): 68 to 159 s each on 8 vCPUs (AMD EPYC, Intel Xeon).", "r²SCAN+rVV10 points that settle a minimum, and its search for lower states, in the DFT code, 2 runs (49 atoms): 29 to 70 s each on one H100.", "r²SCAN+rVV10 points that settle a saddle, and its search for lower states, in the DFT code (49 atoms): 71 s on one H100.", "r²SCAN+rVV10 single point of a clean slab, with the search for lower states, in the DFT code (48 atoms): 176 s on 16 vCPUs (AMD EPYC).", "r²SCAN+rVV10 states of a free atom in the DFT code (1 atoms): 68 s on 8 vCPUs (AMD EPYC).", "r²SCAN+rVV10 single point of a clean slab, for its band edges, in the DFT code (48 atoms): 9 s on one H200.", "r²SCAN+rVV10 single points for the adatom's vibrations in the DFT code, 2 runs (49 atoms): 28 s each on one H100.", "rev-vdW-DF2 scan of a sheet's lattice constant in the DFT code (3 atoms): 22 s on 8 vCPUs (AMD EPYC).", "rev-vdW-DF2 relaxation of a clean slab, 2 runs (48 atoms): 13 to 74 s each on 16 vCPUs (AMD EPYC).", "rev-vdW-DF2 single point of a clean slab, with the search for lower states, in the DFT code (48 atoms): 49 s on 16 vCPUs (AMD EPYC).", "rev-vdW-DF2 states of a free atom in the DFT code (1 atoms): 48 s on 8 vCPUs (AMD EPYC).", "rev-vdW-DF2 points that settle a minimum, and its search for lower states, in the DFT code (49 atoms): 23 s on one H100.", "rev-vdW-DF2 points that settle a saddle, and its search for lower states, in the DFT code (49 atoms): 32 s on one H100.", "PBEsol scan of a sheet's lattice constant in the DFT code (3 atoms): 14 s on 8 vCPUs (AMD EPYC).", "PBEsol relaxation of a clean slab, 2 runs (48 atoms): 9 to 67 s each on 16 vCPUs (AMD EPYC).", "PBEsol single point of a clean slab, with the search for lower states, in the DFT code (48 atoms): 39 s on 16 vCPUs (AMD EPYC).", "PBEsol states of a free atom in the DFT code (1 atoms): 22 s on 8 vCPUs (AMD EPYC).", "PBEsol points that settle a minimum, and its search for lower states, in the DFT code (49 atoms): 21 s on one H100.", "PBEsol points that settle a saddle, and its search for lower states, in the DFT code (49 atoms): 30 s on one H100.", "HSE06+D3(BJ) single point of a clean slab, with the search for lower states, in the DFT code (48 atoms): 41 s on one H200.", "HSE06+D3(BJ) states of a free atom in the DFT code (1 atoms): 238 s on 8 vCPUs (Intel Xeon).", "HSE06+D3(BJ) single point of a clean slab, for its band edges, in the DFT code (48 atoms): 15 s on one H200.", "HSE06+D3(BJ) single points, with the search for lower states, in the DFT code (49 atoms): 185 s on one H100."]}